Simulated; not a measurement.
{"formula": "Rb3Li2UBr9", "space_group": "P-3m1", "property": "magnetic ordering temperature, exchange couplings and magnons", "method": {"name": "r²SCAN+U (U = 1 eV on uranium) fit to collinear orders' energies, with a classical Monte Carlo", "program": "The DFT code and UppASD 6.0.2", "known_error": "Our tests had too few crystals with such spins to give its error."}, "notes": ["These values belong to the calculated collinear order, which may well not be the real one, and another order would have others.", "The couplings are from the energies of collinear orders, with the relaxed crystal held. 6 runs were made, in cells of up to 30 atoms. The k-meshes have 9 to 12 points.", "The Curie–Weiss temperature is much rougher than an ordering temperature, and can have the wrong sign where couplings compete.", "With the same couplings, quantum spins S would have mean-field and Curie–Weiss temperatures (S + 1)/S times as large as these classical ones.", "With a U the couplings and magnons may still be too strong. Classical spins order too low, which can hide that in the temperature.", "The remaining notes are on the crystal's structure and ground state.", "The ground state's moments on uranium are the spins alone, without the orbital moments that spin–orbit coupling brings. The real moments on uranium, and their order, may be quite different, or they may vanish.", "In our tests on UO₂, CeO₂ and CeF₃, the gap in r²SCAN+U was about 1 to 3 eV too narrow (against the measured gaps in Chen and Kaltsoyannis, J. Phys. Chem. C 126, 11426, 2022; Lukens et al., Chemical Science, 2023; and Itoh et al., Journal of Luminescence, 2009).", "With spin–orbit coupling a gap in r²SCAN+U is usually too narrow, so it needn't be nearer the real one than the gap without.", "r²SCAN+U can choose the wrong magnetic order, or give one to a crystal that really has none."], "caution": "Some of these results are doubtful; see the notes after them.", "values": {"curie_temperature_K": null}, "structure": {"cell": {"a": 7.743, "c": 9.768}, "sites": [["Rb", "1a", 0, 0, 0], ["Rb", "2d", "1/3", "2/3", 0.2816], ["Li", "2d", "1/3", "2/3", 0.8864], ["U", "1b", 0, 0, 0.5], ["Br", "3e", 0.5, 0, 0], ["Br", "6i", 0.1679, 0.8321, 0.6667]], "relaxed_in": "r²SCAN+U (U = 1 eV on uranium)", "starting_structure": "a calculated one from the Alexandria database"}, "ground_state": {"method": "r²SCAN+U", "program": "dft", "energy_above_hull_meV_per_atom": 31, "magnetic_order": "ferromagnetic", "kind_of_order_is_decided_in_this_method": false}, "notes_on_the_results": {"notes": ["Because of the f moments of U, none of the figures below is given as a value.", "They are fitted to E = −Σ J e·e over pairs of unit vectors, so a positive J favours parallel spins. There are 2 couplings, out to 9.8 Å, which take in those of longer bonds. The fit misses the energies by 0.00 meV per spin, where those energies span 0.29 meV per spin. The spins are U 2.0 μB, by the orders' net moments. Spin–orbit coupling is left out, and the functional describes the f moments of U badly, so what follows may be far from the truth. One of the orders lies 0.29 meV per spin below the calculated order.", "The chief couplings in meV, each with the first atom's number of such neighbours: U–U −0.07 (6 at 7.74 Å), 0.00 (2 at 9.77 Å).", "All of one atom's couplings add up to: U −0.43 meV.", "Cooled in UppASD, the model ends in a spiral with a period of about 10.0 Å, 0.32 meV per spin below this order. In that state the U–U pairs at 7.74 Å that are parallel in this order have a mean cosine of −0.50, and the U–U pairs at 9.77 Å that are parallel in this order have a mean cosine of −1.00.", "In a classical Monte Carlo (UppASD) the cooled state orders at 0.35 K, against 0.84 K in mean field. That state isn't the collinear order that was calculated. The Curie–Weiss temperature is −1.6 K for these classical spins.", "The remaining notes are on the crystal's structure and ground state.", "The magnetic order is undecided, since the lowest states are too close to rank with confidence. The spins lie 7.7 Å or more apart and hardly couple, so they would be paramagnetic at all but the lowest temperatures.", "The gap depends on the order: in r²SCAN+U and on the same k-points, another state, with opposed spins and no net moment, has a gap that is 0.10 eV wider."]}, "run_times": {"this_property": ["r²SCAN+U single point, 4 runs (30 atoms, 12 k-points, spin-polarised): 25 to 70 s each on 16 vCPUs (Intel Xeon), summing to 2.9 min.", "r²SCAN+U single point, 2 runs (30 atoms, 9 k-points, spin-polarised): 78 s to 1.8 min each on 4 vCPUs (Intel Xeon).", "UppASD, classical Heisenberg Monte Carlo temperature scan with the model's ground state (1 spin and 4 couplings per cell, supercells of some thousands of spins): 43 s on 16 vCPUs (AMD EPYC).", "Together these used 70 vCPU-minutes."]}}